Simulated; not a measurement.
{"material": "Fm-3m Ni(111) on I4/mmm WSi₂(101)", "family": "joints between two conductors", "design": {"substrate": "WSi2", "film": "Ni", "fit": 1}, "method": "One abrupt interface between two stoichiometric slabs in vacuum, at 0 K, with the film strained to the substrate. Indices are on the axes of each space group's standard setting. Each crystal was relaxed beforehand in r²SCAN+rVV10 in VASP. The learned potential PET-MAD ranked its faces and endings, and with D3 chose the arrangement, and but for magnetic metals and some other magnets set the film's thinning and inner displacements and each slab's far face, which DFT holds as they are. r²SCAN+rVV10 in our DFT code (PAW, 480 eV, dipole correction) relaxed up to 6 Å on each side of the interface, and the same atoms of each slab alone, for up to three pairs of endings. The values are those of the pair with the highest work of separation less the cost of its two cuts, which is the potential's less what the bare slabs gain in DFT.", "check_against_measurements": {"summary": "The works were compared with published values for 30 pairs. The 6 pairs of solid elements, whose values rest on estimated surface energies, were 0.27 J/m² off (root mean square), but the 24 of a metal on a carbide, nitride or boride, mostly measured as liquid drops and then raised by 28% (the median by which the solid metals' calculated surface energies exceed their liquids' measured surface tensions), were 1.3 J/m² too high on average, and their differences hardly beat predicting none (1.15 against 1.26 J/m²). The work functions of 41 faces, nearly all of elements, were 0.31 eV off, and 0.11 eV too low on average. Works between other compounds, and the distance, are unchecked. About a fifth of the library was added after this comparison: most of its magnets, ordered alloys and semimetals, every crystal of over 24 atoms, and those with Pr, Nd or a noble gas.", "properties": {"work of separation": {"bar": "missed, with an error in a change of 1.18 J/m², against a bar of 0.45 and 1.44 for predicting no change", "least_change_taken_as_resolved": "1.45 J/m²"}, "contact potential": {"bar": "missed, with an error in a change of 0.41 eV, against a bar of 0.30 and 0.82 for predicting no change", "least_change_taken_as_resolved": "0.45 eV"}}}, "warnings": ["Nothing tests how far the two crystals would react in time, or whether this interface could be grown. Other faces, endings or oxygen contents can give very different values."], "substrate": {"formula": "WSi2", "space_group": "I4/mmm", "lattice_lengths_A": [3.204, 3.204, 7.795], "face": "(101)", "cells_in_the_ending": 1, "outer_planes_before_relaxing": "Si, W at 1.0 Å, Si at 2.0 Å, Si at 3.0 Å", "on_the_relaxed_bare_face": "each element's outermost atom lies at a depth of 0.0 Å for Si and 1.0 Å for W", "bare_work_function_eV": 5.18}, "film": {"formula": "Ni", "space_group": "Fm-3m", "lattice_lengths_A": [3.469, 3.469, 3.469], "face": "(111)", "cells_in_the_ending": 1, "outer_planes_before_relaxing": "Ni, Ni at 2.0 Å", "note": "The lattice lengths are the unstrained crystal's, and the bare levels the strained film's.", "bare_work_function_eV": 5.06}, "fit": "8 cells of Ni(111) on 3 of WSi₂(101), with [12-3] along [1-3-1], in 40.5 Å² and 84 atoms; the film is strained by −0.8% and −2.1% in the plane and +1.6% along its normal", "values": {"work_of_separation_J_per_m2": 4.32, "shortest_distance_across_A": 2.14, "contact_potential_eV": -0.12}, "standard_errors": {}, "definitions": {"work_of_separation_J_per_m2": "The energy to part the interface into two relaxed slabs, with the film still strained.", "shortest_distance_across_A": "The shortest distance between an atom of the substrate and one of the film.", "contact_potential_eV": "The film's work function less the substrate's, on the bare faces that join."}, "search": ["the learned potential PET-MAD, with D3's dispersion, relaxed 32 placings, and has a work of separation of 5.03 J/m² for this one", "WSi₂ ends, before relaxing and in one cell of its face, in Si, W at 1.0 Å, Si at 2.0 Å, Si at 3.0 Å", "in the search, ferromagnetic Ni kept its bulk's structure throughout"], "other_endings": [], "bonding": "shortest distance across 2.14 Å (Ni–Si, the film's atom first); contacts within 1.17 times their covalent radii and 0.7 Å of both atoms' shortest: Ni–Si 24.7 per nm² at 2.14–2.66 Å, Ni–W 17.3 per nm² at 2.76–3.04 Å", "structure": {"cell_A": [[4.805, 4.214, 0.0], [-4.805, 4.214, 0.0], [0.0, 0.0, 35.84]], "symbols": "Si W Si Si W Si Si W Si Si W Si Si W Si Si W Si Si W Si Si W Si Si W Si Si W Si Si W Si Si W Si Ni Ni Ni Ni Ni Ni Ni Ni Ni Ni Ni Ni Ni Ni Ni Ni Ni Ni Ni Ni Ni Ni Ni Ni Ni Ni Ni Ni Ni Ni Ni Ni Ni Ni Ni Ni Ni Ni Ni Ni Ni Ni Ni Ni Ni Ni Ni Ni", "substrate_atoms": 36, "positions_from_the_learned_potential_A": [[0.0, 7.27, 6.68], [0.0, 4.83, 7.63], [1.6, 6.61, 8.52], [0.0, 8.42, 9.52], [0.0, 6.01, 10.55], [-3.2, 3.59, 11.51], [1.6, 5.41, 12.49], [-0.0, 7.2, 13.47], [0.01, 4.8, 14.49], [1.61, 6.61, 15.46], [-1.59, 4.17, 16.39], [-0.07, 6.03, 17.2], [1.61, 3.05, 6.68], [-3.2, 4.83, 7.63], [-1.6, 6.61, 8.52], [1.6, 4.21, 9.52], [1.6, 1.79, 10.55], [3.2, 3.59, 11.51], [-1.6, 5.41, 12.49], [1.6, 3.0, 13.48], [-3.2, 4.78, 14.47], [-1.64, 6.62, 15.43], [-0.01, 8.38, 16.37], [1.59, 1.68, 17.26], [-1.6, 3.05, 6.68], [3.21, 4.83, 7.63], [0.0, 2.4, 8.52], [-1.6, 4.21, 9.52], [-1.6, 1.79, 10.55], [0.0, 3.59, 11.51], [-0.0, 1.19, 12.49], [-1.6, 2.99, 13.47], [3.19, 4.8, 14.49], [0.03, 2.41, 15.42], [1.6, 4.18, 16.46], [-1.52, 1.79, 17.21], [-0.86, 4.34, 29.16], [0.34, 3.64, 27.12], [0.34, 5.04, 25.09], [-0.86, 4.34, 23.05], [0.34, 3.64, 21.02], [0.34, 5.04, 18.98], [0.34, 2.23, 29.16], [1.55, 1.53, 27.12], [1.55, 2.93, 25.09], [0.34, 2.23, 23.05], [1.55, 1.53, 21.02], [1.55, 2.93, 18.98], [-3.26, 4.34, 29.16], [-2.06, 3.64, 27.12], [-2.06, 5.04, 25.09], [-3.26, 4.34, 23.05], [-2.06, 3.64, 21.02], [-2.06, 5.04, 18.98], [-2.06, 2.23, 29.16], [-0.86, 1.53, 27.12], [-0.86, 2.93, 25.09], [-2.06, 2.23, 23.05], [-0.86, 1.53, 21.02], [-0.86, 2.93, 18.98], [3.95, 4.34, 29.16], [0.34, 7.85, 27.12], [0.34, 0.83, 25.09], [3.95, 4.34, 23.05], [0.34, 7.85, 21.02], [0.34, 0.83, 18.98], [0.34, 6.44, 29.16], [1.55, 5.74, 27.12], [-3.26, 2.93, 25.09], [0.34, 6.44, 23.05], [1.55, 5.74, 21.02], [-3.26, 2.93, 18.98], [1.55, 4.34, 29.16], [2.75, 3.64, 27.12], [2.75, 5.04, 25.09], [1.55, 4.34, 23.05], [2.75, 3.64, 21.02], [2.75, 5.04, 18.98], [-2.06, 6.44, 29.16], [-0.86, 5.74, 27.12], [-0.86, 7.15, 25.09], [-2.06, 6.44, 23.05], [-0.86, 5.74, 21.02], [-0.86, 7.15, 18.98]], "relaxed_positions_A": [[0.0, 7.27, 6.68], [0.0, 4.83, 7.63], [1.6, 6.61, 8.52], [0.0, 8.42, 9.52], [0.0, 6.01, 10.55], [-3.2, 3.59, 11.51], [1.6, 5.4, 12.49], [-0.0, 7.2, 13.48], [0.0, 4.78, 14.49], [1.6, 6.58, 15.47], [-1.61, 4.13, 16.41], [-0.07, 5.97, 17.24], [1.61, 3.05, 6.68], [-3.2, 4.83, 7.63], [-1.6, 6.61, 8.52], [1.6, 4.21, 9.52], [1.6, 1.79, 10.55], [3.2, 3.59, 11.51], [-1.6, 5.4, 12.49], [1.6, 2.99, 13.49], [-3.2, 4.77, 14.48], [-1.62, 6.6, 15.44], [0.0, 8.34, 16.4], [1.59, 1.7, 17.27], [-1.6, 3.05, 6.68], [3.21, 4.83, 7.63], [0.0, 2.4, 8.52], [-1.6, 4.21, 9.52], [-1.6, 1.79, 10.55], [0.0, 3.59, 11.51], [-0.0, 1.18, 12.49], [-1.6, 2.99, 13.48], [3.2, 4.78, 14.49], [0.02, 2.38, 15.44], [1.6, 4.16, 16.46], [-1.53, 1.75, 17.26], [-0.86, 4.36, 29.14], [0.35, 3.66, 27.11], [0.35, 5.07, 25.07], [-0.86, 4.35, 23.06], [0.34, 3.63, 21.09], [0.38, 5.01, 19.11], [0.35, 2.26, 29.14], [1.55, 1.56, 27.11], [1.55, 2.96, 25.07], [0.35, 2.24, 23.07], [1.55, 1.54, 21.03], [1.55, 2.98, 19.07], [-3.26, 4.36, 29.14], [-2.06, 3.66, 27.11], [-2.06, 5.07, 25.07], [-3.26, 4.35, 23.04], [-2.07, 3.64, 21.0], [-2.01, 5.08, 18.99], [-2.06, 2.26, 29.14], [-0.86, 1.56, 27.11], [-0.86, 2.96, 25.07], [-2.06, 2.25, 23.05], [-0.85, 1.54, 21.04], [-0.86, 3.0, 19.01], [3.95, 4.36, 29.14], [0.35, 7.88, 27.11], [0.35, 0.85, 25.07], [3.96, 4.35, 23.05], [0.36, 7.86, 20.98], [0.31, 0.87, 18.97], [0.35, 6.47, 29.14], [1.55, 5.77, 27.11], [-3.26, 2.96, 25.07], [0.35, 6.47, 23.05], [1.55, 5.77, 21.05], [-3.25, 3.01, 18.7], [1.55, 4.36, 29.14], [2.75, 3.66, 27.11], [2.75, 5.07, 25.07], [1.55, 4.36, 23.07], [2.76, 3.63, 21.08], [2.71, 5.02, 19.1], [-2.06, 6.47, 29.14], [-0.86, 5.77, 27.11], [-0.86, 7.17, 25.07], [-2.06, 6.46, 23.07], [-0.86, 5.76, 21.04], [-0.85, 7.22, 18.98]], "largest_force_eV_per_A": 0.04}, "run_times": ["structure search with the learned potential PET-MAD and D3 (84 atoms): 116 s on 16 vCPUs (AMD EPYC).", "r²SCAN+rVV10 relaxation of a slab in our DFT code, 3 runs (36 to 84 atoms): 77 to 1,923 s each on 16 vCPUs (Intel Xeon).", "r²SCAN+rVV10 single point of a slab in our DFT code, 3 runs (36 to 84 atoms): 62 to 879 s each on 16 vCPUs (Intel Xeon)."]}